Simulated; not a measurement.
{"series": "Binding of C₂O₄²⁻, to give Ga(III) with n × oxalate, at a net charge of +3 − 2n", "what_changes": "the number of ligands, n", "about": "These values are gathered from the members' own records, and the series may have further members that aren't given here. A pair of members is compared in the methods that have both. The methods disagree on it if two put it in opposite orders, each by more than any stated margin, and it's otherwise too close to tell if one is within that margin. Signs are counted likewise. A percentage is null where the mean size is within the margin. Agreement between methods doesn't show that they're right.", "quantities": [{"quantity": "log₁₀ K of binding, with 12 outer waters", "methods_and_checks": ["Single points in def2-TZVPD and SMD water, with any CCSD(T) in a local approximation (DLPNO) and near its basis limit, on B3LYP-D4's structures and vibrations of the lowest forms that a learned potential proposed, at 25 °C. Any CCSD(T) has ωB97M-V's outer waters. All methods share their arrangements, which scatter by about 6 kJ/mol a solute, so small differences between members may be chance. Against 553 binding constants that were measured, or follow from measured constants, ωB97M-V's values with 12 outer waters were 2.5 powers of ten off on average (50% of their mean size), with a mean error of +1.8. The other methods' average misses were: PBE0-D3(BJ) 3.3, r²SCAN-D4 2.9, CCSD(T) 2.5 (on 131). Between like-charged cases that differ only in the ion or the ligand, the 2741 changes were off by 67% of their measured mean size, and 92% of the 1754 of a power of ten or more had the right sign. Within one oxidation state, the 2708 changes were off by 67% of their measured mean size, and 92% of the 1736 of a power of ten or more had the right sign. The check of ωB97M-V, whose marks were 2 powers of ten, 50% and 85%, was missed."], "members": [{"member": "n = 1", "note": "[Ga(H₂O)₆]³⁺ + C₂O₄²⁻ ⇌ [Ga(C₂O₄)(H₂O)₄]⁺ + 2 H₂O.", "ωB97M-V": 11.5, "PBE0-D3(BJ)": 13.2, "r²SCAN-D4": 11.9, "CCSD(T)": 15.0}, {"member": "n = 2", "note": "[Ga(C₂O₄)(H₂O)₄]⁺ + C₂O₄²⁻ ⇌ [Ga(C₂O₄)₂(H₂O)₂]⁻ + 2 H₂O.", "ωB97M-V": 6.3, "PBE0-D3(BJ)": 6.1, "r²SCAN-D4": 4.8, "CCSD(T)": 7.4}, {"member": "n = 3", "note": "[Ga(C₂O₄)₂(H₂O)₂]⁻ + C₂O₄²⁻ ⇌ [Ga(C₂O₄)₃]³⁻ + 2 H₂O.", "ωB97M-V": 4.7, "PBE0-D3(BJ)": 3.7, "r²SCAN-D4": 2.3}], "agreement": {"margin": 0.5, "all methods": {"on_each_member's_sign": {"agree": 3, "disagree": 0}, "on_each_pair's_order": {"agree": 3, "disagree": 0}}, "PBE0-D3(BJ) against ωB97M-V": {"on_each_member's_sign": {"agree": 3, "disagree": 0}, "on_each_pair's_order": {"agree": 3, "disagree": 0}, "mean_difference": 0.167, "mean_absolute_difference_as_percent_of_the_mean_size": 12.9, "mean_absolute_difference_in_changes_between_members_as_percent_of_their_mean_size": 39.7}, "r²SCAN-D4 against ωB97M-V": {"on_each_member's_sign": {"agree": 3, "disagree": 0}, "on_each_pair's_order": {"agree": 3, "disagree": 0}, "mean_difference": -1.17, "mean_absolute_difference_as_percent_of_the_mean_size": 19.1, "mean_absolute_difference_in_changes_between_members_as_percent_of_their_mean_size": 41.2}, "CCSD(T) against ωB97M-V": {"on_each_member's_sign": {"agree": 2, "disagree": 0}, "on_each_pair's_order": {"agree": 1, "disagree": 0}, "mean_difference": 2.3, "mean_absolute_difference_as_percent_of_the_mean_size": 25.8, "mean_absolute_difference_in_changes_between_members_as_percent_of_their_mean_size": 46.2}}}, {"quantity": "log₁₀ K of binding, with no outer waters", "methods_and_checks": ["Single points in def2-TZVPD and SMD water, with any CCSD(T) in a local approximation (DLPNO) and near its basis limit, on B3LYP-D4's structures and vibrations of the lowest forms that a learned potential proposed, at 25 °C. Each species' form was chosen by ωB97M-V, allowing for outer waters, and so needn't be its lowest without them, or in another method. Against 553 binding constants that were measured, or follow from measured constants, ωB97M-V's values with no outer waters were 9.3 powers of ten off on average (185% of their mean size), with a mean error of +9.3. The other methods' average misses were: PBE0-D3(BJ) 10.0, r²SCAN-D4 10.1, LC-ωPBE-D3(BJ) 10.4, CCSD(T) 9.1 (on 188). Between like-charged cases that differ only in the ion or the ligand, the 2741 changes were off by 121% of their measured mean size, and 93% of the 1754 of a power of ten or more had the right sign. Within one oxidation state, the 2708 changes were off by 120% of their measured mean size, and 93% of the 1736 of a power of ten or more had the right sign. The check of ωB97M-V, whose marks were 2 powers of ten, 50% and 85%, was missed."], "members": [{"member": "n = 1", "note": "[Ga(H₂O)₆]³⁺ + C₂O₄²⁻ ⇌ [Ga(C₂O₄)(H₂O)₄]⁺ + 2 H₂O.", "ωB97M-V": 24.5, "PBE0-D3(BJ)": 24.3, "r²SCAN-D4": 24.3, "LC-ωPBE-D3(BJ)": 24.7, "CCSD(T)": 28.0}, {"member": "n = 2", "note": "[Ga(C₂O₄)(H₂O)₄]⁺ + C₂O₄²⁻ ⇌ [Ga(C₂O₄)₂(H₂O)₂]⁻ + 2 H₂O.", "ωB97M-V": 20.5, "PBE0-D3(BJ)": 20.2, "r²SCAN-D4": 20.2, "LC-ωPBE-D3(BJ)": 20.8, "CCSD(T)": 21.7}, {"member": "n = 3", "note": "[Ga(C₂O₄)₂(H₂O)₂]⁻ + C₂O₄²⁻ ⇌ [Ga(C₂O₄)₃]³⁻ + 2 H₂O.", "ωB97M-V": 15.4, "PBE0-D3(BJ)": 14.8, "r²SCAN-D4": 14.9, "LC-ωPBE-D3(BJ)": 15.6}], "agreement": {"margin": 0.5, "all methods": {"on_each_member's_sign": {"agree": 3, "disagree": 0}, "on_each_pair's_order": {"agree": 3, "disagree": 0}}, "PBE0-D3(BJ) against ωB97M-V": {"on_each_member's_sign": {"agree": 3, "disagree": 0}, "on_each_pair's_order": {"agree": 3, "disagree": 0}, "mean_difference": -0.367, "mean_absolute_difference_as_percent_of_the_mean_size": 1.8, "mean_absolute_difference_in_changes_between_members_as_percent_of_their_mean_size": 4.4}, "r²SCAN-D4 against ωB97M-V": {"on_each_member's_sign": {"agree": 3, "disagree": 0}, "on_each_pair's_order": {"agree": 3, "disagree": 0}, "mean_difference": -0.333, "mean_absolute_difference_as_percent_of_the_mean_size": 1.7, "mean_absolute_difference_in_changes_between_members_as_percent_of_their_mean_size": 3.3}, "LC-ωPBE-D3(BJ) against ωB97M-V": {"on_each_member's_sign": {"agree": 3, "disagree": 0}, "on_each_pair's_order": {"agree": 3, "disagree": 0}, "mean_difference": 0.233, "mean_absolute_difference_as_percent_of_the_mean_size": 1.2, "mean_absolute_difference_in_changes_between_members_as_percent_of_their_mean_size": 1.1}, "CCSD(T) against ωB97M-V": {"on_each_member's_sign": {"agree": 2, "disagree": 0}, "on_each_pair's_order": {"agree": 1, "disagree": 0}, "mean_difference": 2.35, "mean_absolute_difference_as_percent_of_the_mean_size": 10.4, "mean_absolute_difference_in_changes_between_members_as_percent_of_their_mean_size": 57.5}}}, {"quantity": "the product's shortest bond from the centre to that ligand, in Å", "methods_and_checks": ["B3LYP-D4 in C-PCM water, with no outer waters. Each species' form was chosen by ωB97M-V, allowing for outer waters, and so needn't be its lowest without them, or in another method."], "members": [{"member": "n = 1", "note": "In [Ga(C₂O₄)(H₂O)₄]⁺.", "B3LYP-D4": 1.943}, {"member": "n = 2", "note": "In [Ga(C₂O₄)₂(H₂O)₂]⁻.", "B3LYP-D4": 1.956}, {"member": "n = 3", "note": "In [Ga(C₂O₄)₃]³⁻.", "B3LYP-D4": 1.991}]}]}